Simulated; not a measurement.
{"formula": "K2NaScBi2", "space_group": "Ibam", "property": "electric field gradients and quadrupole couplings", "method": {"name": "r²SCAN+rVV10", "program": "dft", "known_error": "In our tests on 74 crystals, 83 quadrupole couplings of various elements lay typically 10% from the measured ones, and within 25% four times in five, though small ones can be far off."}, "notes": ["The gradients are for atoms at rest. Vzz is the tensor's principal value of largest size. A coupling is the size of eQVzz/h, for the isotope's tabulated quadrupole moment Q (Stone, IAEA, INDC(NDS)-0833, 2021, and for Bi arXiv:2503.19488). The gradients are calculated with harder PAW data than usual, which can change the gradients at elements other than Bi by about a tenth.", "Spin–orbit coupling is left out, which can move the gradients at and beside Bi. In our tests it moved some heavy elements' by next to nothing, and Bi's in Bi₂Se₃ by over half.", "The remaining notes are on the crystal's structure and ground state.", "With spin–orbit coupling a gap in r²SCAN+rVV10 is usually too narrow, so it needn't be nearer the real one than the gap without."], "caution": "Some of these results are doubtful; see the notes after them.", "values": {"sites": {"K": {"Vzz_1e21_V_per_m2": -0.41, "asymmetry": 0.84, "isotope": "39K", "quadrupole_coupling_size_MHz": 0.596, "highest_NQR_line_MHz": 0.331}, "Na": {"Vzz_1e21_V_per_m2": -0.74, "asymmetry": 0.67, "isotope": "23Na", "quadrupole_coupling_size_MHz": 1.86, "highest_NQR_line_MHz": 0.995}, "Sc": {"Vzz_1e21_V_per_m2": -1.78, "asymmetry": 0.04, "isotope": "45Sc", "quadrupole_coupling_size_MHz": 9.49, "highest_NQR_line_MHz": 2.03}, "Bi": {"Vzz_1e21_V_per_m2": 19.6, "asymmetry": 0.01, "Vzz_axis": "at 87° to its shortest bond (to Sc)", "isotope": "209Bi", "quadrupole_coupling_size_MHz": 200, "highest_NQR_line_MHz": 33.4}}}, "structure": {"cell": {"a": 7.284, "b": 16.304, "c": 7.218}, "sites": [["K", "8j", 0.2231, 0.1757, 0], ["Na", "4a", 0, 0, 0.25], ["Sc", "4b", 0.5, 0, 0.25], ["Bi", "8j", 0.2183, 0.3968, 0]], "relaxed_in": "r²SCAN+rVV10", "starting_structure": "a calculated one from the Alexandria database"}, "ground_state": {"method": "r²SCAN+rVV10", "program": "dft", "energy_above_hull_meV_per_atom": 0, "magnetic_order": "none"}, "notes_on_the_results": {"notes": ["Among the atoms of Bi, Vzz lies along 2 different directions.", "By Löwdin's projections, Bi's p orbital along the axis of Vzz holds 1.49 electrons, and the two across it 1.50 each on average. These counts move charge from anions to cations, so they compare only between sites with like neighbours, and to about 0.03 electron. In our tests an imbalance of under 0.2 electron followed the gradient poorly.", "Where the asymmetry is near 1, Vzz's sign and axis say little.", "The remaining notes are on the crystal's structure and ground state.", "Spin–orbit coupling narrows the gap in r²SCAN+rVV10 little, if at all. In our tests on such compounds of Pb, Bi or Po, that gap was typically 20 to 30% narrower than HSE06's, which may itself be too wide."]}, "run_times": {"this_property": ["r²SCAN+rVV10 single point with electric field gradients (12 atoms, 96 k-points, 800 eV cutoff): 2.6 min on 4 vCPUs (Intel Xeon).", "r²SCAN+rVV10 single point (12 atoms, 96 k-points): 78 s on 4 vCPUs (Intel Xeon).", "Together these used 16 vCPU-minutes."]}}